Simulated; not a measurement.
{"formula": "In2AlCrS6", "space_group": "C2/c", "property": "effective masses", "method": {"name": "r²SCAN without spin–orbit coupling or phonons, as the bare bands' conductivity masses, averaged over each edge's carriers at 300 K", "program": "The DFT code and BoltzTraP2 26.3.1", "known_error": "We have no test on magnets, whose masses depend strongly on the functional."}, "notes": ["A carrier's mass is the harmonic mean over directions.", "The distance to the next band is the least at one k-point, among the states within 0.1 eV of the edge.", "Spin–orbit coupling on its heavy atoms can change the masses markedly.", "The moments are held in their order, which a real crystal may have lost at 300 K. Another order, even of nearly the same energy, can halve or double a heavy mass.", "The remaining notes are on the crystal's structure and ground state.", "r²SCAN can choose the wrong magnetic order, or give one to a crystal that really has none."], "caution": "The crystal's structure or ground state is in some doubt; see the notes after the results.", "structure": {"cell": {"a": 12.05, "b": 11.002, "c": 6.384, "beta": 99.16}, "sites": [["In", "8f", 0.1826, 0.0991, 0.2923], ["Al", "4e", 0, 0.7507, 0.25], ["Cr", "4e", 0, 0.416, 0.25], ["S", "8f", 0.1041, 0.4158, 0.6128], ["S", "8f", 0.1145, 0.2775, 0.0875], ["S", "8f", 0.1266, 0.1018, 0.6431]], "relaxed_in": "r²SCAN", "starting_structure": "a calculated one from the Alexandria database"}, "values": {"electron_mass_mₑ": 2.6, "electron_masses_by_direction_mₑ": {"at 6° from the normal to the ab plane": 1.7, "at 6° from a": 3.0, "along b": 4.2}, "electron_density_of_states_mass_mₑ": 2.9, "effective_density_of_conduction_states_at_300_K_per_cm3": 1.2e+20, "distance_to_the_next_conduction_band_of_its_spin_eV": 0.12, "hole_mass_mₑ": 1.3, "hole_masses_by_direction_mₑ": {"at 3° from a": 0.81, "along b": 1.1, "at 3° from the normal to the ab plane": 4.6}, "hole_density_of_states_mass_mₑ": 1.7, "effective_density_of_valence_states_at_300_K_per_cm3": 5.3e+19, "distance_to_the_next_valence_band_of_its_spin_eV": 0.0}, "ground_state": {"method": "r²SCAN", "program": "dft", "energy_above_hull_meV_per_atom": 62, "magnetic_order": "antiferromagnetic"}, "notes_on_the_results": {"notes": ["The magnetic cell is twice as large as the crystal's primitive cell. That folds the bands, so the next band can be the same one, brought from another wavevector.", "The remaining notes are on the crystal's structure and ground state.", "Without a U, the gap in r²SCAN of a compound with moments on an open d shell can be several times too narrow."]}, "run_times": {"this_property": ["r²SCAN single point with band energies, 9 runs (40 atoms, 48 k-points, spin-polarised): from 25 s (bands at 1 k-point) to 3.7 min (bands at 259 k-points) on 16 vCPUs (AMD EPYC), summing to 23 min.", "BoltzTraP2, band interpolation and Boltzmann transport (40 atoms, 16 bands, 603 irreducible k-points): 15 s on 4 vCPUs (AMD EPYC).", "Together these used 6.0 vCPU-hours."]}}